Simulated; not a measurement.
{"formula": "CuHgPu2O8", "space_group": "Pm", "property": "effective masses", "method": {"name": "r²SCAN without spin–orbit coupling or phonons, as the bare bands' conductivity masses, averaged over each edge's carriers at 300 K", "program": "The DFT code and BoltzTraP2 26.3.1"}, "notes": ["A carrier's mass is the harmonic mean over directions.", "The distance to the next band is the least at one k-point, among the states within 0.1 eV of the edge.", "The moments are held in their order, which a real crystal may have lost at 300 K. Another order, even of nearly the same energy, can halve or double a heavy mass.", "Values are capped at 50 mₑ. A heavier mass is only rough, and the interpolation's noise can make it far too light.", "In reality an actinide's 5f bands are much changed by spin–orbit coupling and by correlation, which are left out, so the figures for any edge that is made of them are only a rough guide.", "The remaining notes are on the crystal's structure and ground state.", "r²SCAN binds monovalent Cu in oxides too weakly against divalent Cu and the metal, by about 0.1 eV for each Cu atom in our test against measurement. So it makes Cu₂O unstable against CuO and Cu, though the real one is stable.", "A partly filled 5f shell has several states in r²SCAN, and a calculation can end in one that is up to 0.1 eV per atom above the lowest, with another gap and another ranking of the magnetic orders. An order of the 5f electrons can distort a crystal far more here than it really does: in our tests it strained a cubic one by 3.5%.", "r²SCAN puts the filled 5f levels of plutonium too high and the empty ones too low, so the real gap may be much wider than r²SCAN's, as it was by 1.5 to 2 eV in our tests of three dioxides.", "r²SCAN can choose the wrong magnetic order, or give one to a crystal that really has none."], "caution": "Some of these results are doubtful; see the notes after them.", "structure": {"cell": {"a": 4.693, "b": 7.255, "c": 4.754, "beta": 93.37}, "sites": [["Cu", "1a", 0, 0, 0], ["Hg", "1b", 0.0068, 0.5, 0.9921], ["Pu", "2c", 0.506, 0.2393, 0.4918], ["O", "1a", 0.3103, 0, 0.2677], ["O", "1a", 0.7033, 0, 0.716], ["O", "1b", 0.3331, 0.5, 0.2867], ["O", "1b", 0.6821, 0.5, 0.696], ["O", "2c", 0.2285, 0.2267, 0.7474], ["O", "2c", 0.7852, 0.2259, 0.2356]], "relaxed_in": "r²SCAN", "starting_structure": "a calculated one from the Alexandria database"}, "values": {"electron_mass_mₑ": 15, "electron_masses_by_direction_mₑ": {"at 17° from a": 10, "at 17° from the normal to the ab plane": 19, "along b": 23}, "electron_density_of_states_mass_mₑ": 10, "effective_density_of_conduction_states_at_300_K_per_cm3": 8.3e+20, "distance_to_the_next_conduction_band_of_its_spin_eV": 0.15, "hole_mass_mₑ": 7.7, "hole_masses_by_direction_mₑ": {"along b": 3.0, "along a": 18, "normal to the ab plane": "over 50"}, "hole_density_of_states_mass_mₑ": 12, "effective_density_of_valence_states_at_300_K_per_cm3": 1.1e+21, "distance_to_the_next_valence_band_of_its_spin_eV": 0.15}, "ground_state": {"method": "r²SCAN", "program": "dft", "energy_above_hull_meV_per_atom": 81, "magnetic_order": "antiferromagnetic"}, "notes_on_the_results": {"notes": ["Holes: 3.04 mₑ along b, 17.7 along a and 410 normal to the ab plane, with a harmonic mean of 7.75. Their density-of-states mass, with all bands and valleys, is 12.2 mₑ. At the edge's own wavevector, the next band of its spin lies 0.29 eV lower. Among the states within 0.1 eV of the edge, that vertical distance falls to about 0.15 eV.", "The gap of these bands, 0.71 eV, is well under HSE06's, 2.41, so their edges may be other states than the real ones, or have other shapes.", "The magnetic cell is twice as large as the crystal's primitive cell. That folds the bands, so the next band can be the same one, brought from another wavevector.", "The remaining notes are on the crystal's structure and ground state.", "The crystal's relaxation began in space group Cmmm with 12 atoms in the primitive cell, and didn't keep that symmetry.", "The ground state's moments on plutonium are the spins alone, without the orbital moments that spin–orbit coupling brings. The real moments on plutonium, and their order, may be quite different, or they may vanish."], "on_the_method": {"known_error": "We have no test on magnets or on bands as narrow as its electrons' and holes', whose masses depend strongly on the functional, and whose real carriers often hop as small polarons."}}, "run_times": {"this_property": ["r²SCAN single point with band energies, 6 runs (24 atoms, 128 k-points, spin-polarised): from 1.8 min (bands at 1 k-point) to 6.6 min (bands at 320 k-points) on 16 vCPUs, summing to 25 min.", "BoltzTraP2, band interpolation and Boltzmann transport (24 atoms, 14 bands, 476 irreducible k-points): 8 s on 4 vCPUs (AMD EPYC).", "Together these used 6.6 vCPU-hours."]}}